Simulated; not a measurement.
{"formula": "Sn2Se3", "space_group": "Cc", "property": "band gap under pressure", "method": {"name": "r²SCAN+rVV10, from cells of slightly less and more volume with the shape and atoms relaxed, at 0 K", "program": "dft", "known_error": "In our tests of r²SCAN on nine mostly stiff crystals without moments, the gap's dE/d ln V was on average 1.0 eV from the measured one and its dE/dP 7 meV per GPa, though a soft crystal's error per GPa can be many times that."}, "notes": ["The slopes leave out spin–orbit coupling, which can change them."], "caution": "The crystal's structure or ground state is in some doubt; see the notes after the results.", "values": {"gap_slope_with_pressure_meV_per_GPa": -157, "gap_slope_with_log_volume_eV": 2.8, "least_direct_gap_slope_with_log_volume_eV": 3.0, "hydrostatic_bulk_modulus_GPa": 17.9}, "structure": {"cell": {"a": 7.403, "b": 11.438, "c": 7.873, "beta": 109.79}, "sites": [["Sn", "4a", 0, 0.0203, 0], ["Sn", "4a", 0.0562, 0.3924, 0.0997], ["Se", "4a", 0.2369, -0.026, 0.3203], ["Se", "4a", 0.2689, 0.3539, 0.8898], ["Se", "4a", 0.3139, 0.2902, 0.4459]], "relaxed_in": "r²SCAN+rVV10", "starting_structure": "a calculated one from the Alexandria database"}, "ground_state": {"method": "r²SCAN+rVV10", "program": "dft", "energy_above_hull_meV_per_atom": 125, "band_gap_eV": 0.91, "band_gap_with_spin_orbit_eV": 0.89, "magnetic_order": "none"}, "notes_on_the_results": {"notes": ["With 2% less and more volume (steps of 0.02 in ln V), and the shape and atoms relaxed, the pressure changes by +0.39 and −0.33 GPa, which is a bulk modulus of 17.9 GPa. Each 1% of volume changes a by 0.45%, b by 0.54% and c by 0.05%, and the angles too.", "The r²SCAN+rVV10 gap changes by −56 meV when squeezed and by +56 meV when stretched, so dE/d ln V is 2.80 eV and dE/dP is −156.5 meV per GPa.", "The least direct gap changes by −61 meV when squeezed and by +59 meV when stretched, so its dE/d ln V is 3.00 eV and its dE/dP is −167.9 meV per GPa.", "The remaining notes are on the crystal's structure and ground state.", "The crystal's relaxation moved far from the starting structure.", "The crystal's strongest bonds, judged by their lengths, formed chains before its relaxation, and now form a three-dimensional network.", "Another structure of this formula, one built by analogy with a form of Sn₂S₃, in space group Pnma, lies 119 meV per atom below the crystal.", "At its size, the gap in r²SCAN+rVV10 is typically 20 to 40% too narrow, by our tests, and can be under half the real one."]}, "run_times": {"this_property": ["r²SCAN+rVV10 relaxation in a fixed cell, 9 runs (10 atoms, 135 k-points): from 10 s (1 step) to 49 s (7 steps) on 16 vCPUs (AMD EPYC), summing to 4.5 min.", "r²SCAN+rVV10 single point with band energies, 3 runs (10 atoms, bands at 59 k-points): from 13 s (30 k-points) to 15 s (84 k-points) on 16 vCPUs (AMD EPYC), summing to 43 s.", "Together these used 84 vCPU-minutes."]}}